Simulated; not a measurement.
{"formula": "Ra2BiCmO6", "space_group": "C2/m", "property": "refractive index and optical absorption", "method": {"name": "r²SCAN by independent particles, moved to HSE06's gap, without excitons, local fields, phonons or spin–orbit coupling", "program": "dft", "known_error": "We have no test on magnets, and in our tests on 54 other crystals with direct gaps over 1.2 eV, it missed the refractive index measured below the gap by 3% on average."}, "notes": ["Spin–orbit coupling, which is left out, may change the gap and this spectrum.", "The onsets share the error of HSE06's gap. We have no test on such magnets, and in our tests on four magnetic dioxides of actinides HSE06 missed the measured gap by 0.3 eV on average.", "The remaining notes are on the crystal's structure and ground state.", "Nearly all the compounds of Cm and Ra from which the hull is built are copies of like elements' compounds, so a missing competing phase is likelier than usual.", "The ground state's two gaps alone don't show whether spin–orbit coupling has inverted the bands.", "With spin–orbit coupling a gap in r²SCAN is usually too narrow, unless the bands are inverted, so it needn't be nearer the real one than the gap without.", "r²SCAN can choose the wrong magnetic order, or give one to a crystal that really has none."], "values": {"refractive_index_at_long_wavelengths": 2.23, "electronic_permittivity": 4.96, "refractive_index_at_589_nm": 2.42, "refractive_index_at_589_nm_by_polarisation": {"nearly perpendicular to the bc plane": 2.42, "at 14° from b": 2.42, "at 14° from c": 2.43}, "birefringence_at_long_wavelengths": 0.015, "birefringence_at_589_nm": 0.012, "abbe_number": null, "onset_of_direct_absorption_at_1_per_μm_eV": 2.47, "onset_above_band_gap_eV": 0.49, "onset_of_direct_absorption_at_10_per_μm_eV": 2.85, "direct_absorption_at_589_nm_per_μm": 0, "efficiency_of_an_ideal_solar_cell_0.5_μm_thick_by_direct_absorption_percent": 10.0}, "structure": {"cell": {"a": 10.778, "b": 6.22, "c": 6.238, "beta": 125.32}, "sites": [["Ra", "4i", 0.2503, 0, 0.7511], ["Bi", "2a", 0, 0, 0], ["Cm", "2d", 0, 0.5, 0.5], ["O", "4i", 0.2401, 0, 0.273], ["O", "8j", 0.0169, 0.2408, 0.777]], "relaxed_in": "r²SCAN", "starting_structure": "a guess, made by putting other elements into another crystal's structure, with its cell estimated from like compounds, by learned potentials and a fit to DFT's volumes"}, "ground_state": {"method": "r²SCAN", "program": "dft", "energy_above_hull_meV_per_atom": 0, "magnetic_order": "antiferromagnetic"}, "notes_on_the_results": {"notes": ["Every transition is moved up by 1.23 eV, which makes the least direct gap 2.45 eV, as in HSE06. The band gap in HSE06 is 1.98 eV, and without phonons nothing is absorbed between the two.", "The transition across r²SCAN's least direct gap is allowed: its Kane energy 2|p|²/m is 1.80 eV, as a mean over polarisations. That is summed over the 2 transitions within about 0.03 eV of the lowest.", "Some polarisation reaches 1 per μm at 2.46 eV, and at 2.61 eV all of them do, a spread of 0.16 eV. The first polarisation lies at 42° from a and the last at 43° from c, 90° apart.", "Up to 9 eV, the mean ε₂, smoothed by 0.1 eV, has peaks of 6.0 at 3.3 eV, 2.1 at 5.0 eV and 4.6 at 7.4 eV.", "The mean index rises by 0.3210 from 656 to 486 nm, for an Abbe number of 4.4, which doesn't count, since the crystal absorbs at or near those wavelengths.", "Sunlight (AM1.5G) offers 15.0 mA/cm² above the band gap of 1.98 eV, of which a film 500 nm thick on a mirror, with no reflection at its front, absorbs 6.5 by direct transitions. With only the radiative loss of a perfect absorber with that gap, a film's efficiency would be 10.0%. With so indirect a gap a real film also absorbs with a phonon's help, as silicon does, and could be far more efficient. That is as uncertain as the absorption near the edge.", "The shift exceeds the gap that it corrects, so the strength of the absorption near the edge is uncertain. Where that absorption is strong, the index is uncertain too, even at long wavelengths. In a magnet one shift for all transitions is crude, and those within an ion's own shell, which colour many such crystals, are missing. With Bi and Cm, spin–orbit coupling could lower the edge by anything from almost nothing to about 1.2 eV, and no value from this spectrum is corrected for that. If p, d or f levels of Bi and Cm form a band edge, spin–orbit coupling mixes them, which can shrink the spread between polarisations. r²SCAN misplaces the f levels of Cm, so the transitions from or to them are unreliable.", "The remaining notes are on the crystal's structure and ground state.", "At its size, the gap in r²SCAN is typically 20 to 40% too narrow, by our tests, and can be under half the real one."]}, "run_times": {"this_property": ["HSE06 single point with band energies (20 atoms, 18 k-points, bands at 5 k-points, spin-polarised): 12 min on 32 vCPUs (Intel Xeon).", "r²SCAN single point with independent-particle optics, 2 runs (20 atoms, 108 k-points, spin-polarised): 60 s (1 k-point for the optics, 72 empty bands) and 1.7 h (113 empty bands, k·p interpolation between the k-points) on 16 vCPUs (Intel Xeon).", "Together these used 33 vCPU-hours."]}}